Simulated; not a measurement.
{"material": "amorphous LaAlO₃", "defect": "holes trapped by the film itself, singly and as a closed-shell pair", "method": "These results are calculated by density functional theory, in the hybrid HSE06 unless a key names another functional. The film is modelled by 6 periodic cells, with no surface, which were chosen from 8 for a low energy and a wide gap. First the learned potential PET-MAD-S 1.6 quenched them from the melt at about 60 K/ps, with springs to keep hot anions from pairing. r²SCAN then aged each by keeping whichever of over 100 local disturbances lowered it, and r²SCAN+rVV10 relaxed it to zero stress. Plain r²SCAN then relaxed its atoms once more. Each site is one cell, with the deepest trap that was found in it at each charge. A pair can lie elsewhere than a single carrier, or switch several bonds, so U needn't be one trap's. Our plane-wave PAW DFT code relaxed each charge at fixed volume and spin, first in r²SCAN (500 eV) from distorted starts and from the neighbouring charges' structures, and then in HSE06 (450 eV) from the best of those, at the k-point (¼, ¼, ¼), with Γ too for the band edges. Spin–orbit coupling and zero-point motion are left out. Charged cells have Kumagai and Oba's correction, and vertical levels that of Gake et al., both in our own code, with the film's dielectric constants from perturbation theory in r²SCAN, at Γ in one to three of its cells.", "known_error": "In our tests, mostly on vacancies, H and main-group guests in oxides and nitrides, a site's thermodynamic level in HSE06 moved by 0.05 eV in VASP at the same structures (root mean square), by 0.2 in a cell four times as large, and by 0.2 with 60% more starts, which moved a mean of six sites by 0.1. Most hardly moved, and a few by 1 eV or more. Those starts moved HSE06's vertical levels by 0.4 eV, and formation energies in both HSE06 and r²SCAN by 0.2, apart from two sites in Si₃N₄. Where we compared them, HSE06's gaps of such cells lay from about 1.5 eV under measured ones (SiO₂ and AlN) to about 1 over (Nb₂O₅), so whether a level near an edge is in a real film's gap isn't settled.", "check_against_measurements": "In HSE06, eleven vertical levels in amorphous oxides were 0.9 eV from measured absorption, photoemission and detrapping energies (root mean square), which misses our bar of 0.6, though an absorption also has the attraction that these leave out. The error in a change was 1.2 eV, against 2.1 for predicting none. HSE06's thermodynamic levels in two silicate glasses failed against redox potentials in melts: under 80% of pairs were in order, and changes were worse than predicting none. A melt compensates each charge and these cells don't, and the errors follow the defect's charge, by about 1 eV for each unit.", "definitions": "A level is the Fermi level at which two relaxed charges are equal in energy, whatever barrier lies between them. A vertical level keeps the atoms of its first charge, and has no attraction between electron and hole. Each method's edges are its own highest filled and lowest empty levels of the same cell with nothing added. They can be tail states, and they and the film's own traps can lie on the miscoordinated atoms that a fast quench leaves. U is the level at which a charge gains an electron less that at which it loses one. A carrier counts as spread if under about half of it lies in a sphere of 15 atoms' volume. So small a cell can't hold a shallow, hydrogen-like state. A state with no unpaired electron is spin-restricted. Each method has its own state of each charge, which is the lowest that it found, except that one with a spread carrier has to be 0.7 eV lower to count. Charges that weren't tried can be lower, as the film itself can trap further carriers. A bond is any contact within 0.45 Å of the covalent radii's sum that no third atom bridges at over 80°. An atom's spin or share is that in its Voronoi cell.", "charges_tried": ["+2", "+1", "0"], "site": "1 of 6", "the_host_cells_atoms_by_number_of_bonds_in_r2scan": {"Al": {"4": 18, "5": 3}, "La": {"6": 6, "7": 9, "8": 5, "9": 1}, "O": {"3": 19, "4": 42, "5": 2}}, "structure_before_relaxing_made_from_the_r2scan_host": {"lattice_angstrom": [[11.308, -0.097, 0.206], [-0.097, 11.416, 0.007], [0.204, 0.007, 11.607]], "positions_angstrom": {"Al1": [1.47, 2.74, 6.25], "Al2": [2.61, 8.55, 4.9], "Al3": [5.11, 5.37, 9.05], "Al4": [10.72, 0.56, 5.37], "Al5": [3.9, 3.0, 1.41], "Al6": [9.84, 9.94, 7.42], "Al7": [2.59, 4.5, 3.79], "Al8": [10.85, 7.65, 5.43], "Al9": [9.4, 4.23, 0.49], "Al10": [3.88, 0.74, 11.05], "Al11": [4.68, 2.21, 4.29], "Al12": [1.26, 10.45, 0.66], "Al13": [3.54, 9.13, 10.35], "Al14": [1.08, 6.88, 10.67], "Al15": [7.06, 7.38, 7.76], "Al16": [10.46, 9.15, 10.4], "Al17": [0.74, 9.8, 3.15], "Al18": [0.61, 4.41, 1.35], "Al19": [4.67, 7.02, 3.39], "Al20": [3.34, 0.16, 5.91], "Al21": [7.64, 9.97, 2.11], "La22": [6.93, 4.98, 2.39], "La23": [7.05, 3.17, 10.75], "La24": [7.0, 4.27, 6.32], "La25": [4.63, 10.68, 2.52], "La26": [1.61, 1.46, 2.86], "La27": [2.09, 5.69, 7.29], "La28": [3.55, 5.96, 0.56], "La29": [10.14, 7.19, 1.77], "La30": [7.06, 10.79, 10.01], "La31": [7.03, 7.64, 11.42], "La32": [4.37, 8.85, 7.37], "La33": [9.77, 5.81, 8.59], "La34": [1.37, 3.31, 9.9], "La35": [1.24, 11.2, 8.58], "La36": [10.24, 0.76, 11.65], "La37": [6.98, 11.3, 6.13], "La38": [7.73, 7.98, 4.71], "La39": [4.73, 2.14, 8.08], "La40": [10.33, 4.53, 4.85], "La41": [9.42, 1.89, 8.11], "La42": [8.16, 1.67, 3.16], "O43": [8.83, -0.09, 1.9], "O44": [5.46, 1.11, 10.31], "O45": [1.05, 4.07, 3.05], "O46": [3.28, 5.95, 3.18], "O47": [8.37, 1.33, 10.23], "O48": [6.22, 4.05, 8.69], "O49": [2.42, 3.74, 0.78], "O50": [3.03, 7.37, 6.08], "O51": [0.83, 0.72, 0.96], "O52": [9.27, 3.98, 6.99], "O53": [4.03, 8.61, 3.82], "O54": [9.3, 4.18, 10.26], "O55": [8.14, 8.28, 2.21], "O56": [8.94, 9.78, 10.97], "O57": [5.25, 9.03, 9.96], "O58": [11.01, 3.25, 0.4], "O59": [10.76, 9.21, 8.68], "O60": [0.01, 11.2, 3.86], "O61": [0.2, 9.25, 1.59], "O62": [5.29, 3.91, 0.98], "O63": [2.28, 4.11, 5.46], "O64": [8.03, 6.43, 6.65], "O65": [5.95, 1.5, 3.35], "O66": [5.06, 2.96, 5.77], "O67": [0.86, 5.82, 9.3], "O68": [6.89, 10.2, 3.76], "O69": [5.47, 5.98, 10.64], "O70": [3.55, 4.52, 8.88], "O71": [0.3, 2.2, 5.05], "O72": [9.04, 0.99, 5.26], "O73": [10.21, 4.85, 2.09], "O74": [9.87, 6.86, 4.19], "O75": [2.8, 9.53, 8.83], "O76": [7.05, 1.78, 7.45], "O77": [2.47, 1.4, 6.81], "O78": [3.68, 3.2, 3.19], "O79": [5.31, 6.98, 1.72], "O80": [2.21, 10.49, 2.44], "O81": [11.23, 1.38, 9.61], "O82": [0.78, 3.56, 7.61], "O83": [0.45, 10.33, 10.75], "O84": [5.43, 6.63, 7.86], "O85": [3.59, 0.8, 4.32], "O86": [8.13, 3.95, 4.2], "O87": [8.21, 5.77, 0.66], "O88": [6.28, 10.05, 0.96], "O89": [6.06, 6.34, 4.24], "O90": [0.99, 5.96, 0.57], "O91": [4.71, 11.34, 6.86], "O92": [3.79, 1.29, 1.13], "O93": [8.23, 3.04, 1.16], "O94": [2.86, 1.42, 9.79], "O95": [11.26, 6.31, 6.47], "O96": [3.17, 10.48, 11.45], "O97": [10.81, 7.54, 10.97], "O98": [0.94, 8.45, 4.29], "O99": [9.76, 8.92, 5.99], "O100": [7.98, 7.35, 9.24], "O101": [2.65, 7.69, 10.85], "O102": [6.69, 8.86, 6.8], "O103": [10.95, -0.05, 6.99], "O104": [2.56, 10.01, 5.87], "O105": [8.41, 10.8, 7.94]}}, "gap_in_hse06_ev": 5.22, "gap_in_r2scan_ev": 4.06, "levels": [{"charges": "+2/+1", "above_valence_edge_in_hse06_ev": 1.52, "below_conduction_edge_in_hse06_ev": 3.7, "above_valence_edge_in_r2scan_ev": 0.52}, {"charges": "+1/0", "above_valence_edge_in_hse06_ev": 0.85, "below_conduction_edge_in_hse06_ev": 4.37, "above_valence_edge_in_r2scan_ev": 0.14}, {"charges": "+2/0", "above_valence_edge_in_hse06_ev": 1.18, "below_conduction_edge_in_hse06_ev": 4.03, "above_valence_edge_in_r2scan_ev": 0.33}], "vertical_levels": [{"from_charge": "+1", "to_charge": "0", "above_valence_edge_in_hse06_ev": 2.5, "below_conduction_edge_in_hse06_ev": 2.72}], "u_by_charge_in_hse06_ev": {"+1": -0.66}, "states_in_hse06": [{"charge": "+2", "unpaired_electrons": 0, "carriers": "bound", "lowest_of_the_charges_tried_at_fermi_levels": "below 1.18 eV", "correction_included_in_hse06_ev": 0.43, "new_bonds_between_anions": ["O66–O76 at 1.46 Å"], "trapped_pairs": [{"what": "two holes, in a new bond", "mainly_on": [{"atom": "O66", "bonds": "O at 1.46, Al at 1.80, La at 2.58, La at 2.60 Å"}, {"atom": "O76", "bonds": "O at 1.46, La at 2.48, La at 2.52, La at 2.73 Å"}]}], "other_minima": [{"uncorrected_energy_over_this_in_hse06_ev": 0.42, "unpaired_electrons": 0}], "unpaired_electrons_tried_in_either_method": [0], "starts": {"HSE06": 2, "r²SCAN": 10}, "largest_force_ev_per_angstrom": 0.046, "relaxed_positions_of_atoms_that_moved_over_0.15_angstrom": {"Al11": [4.68, 2.05, 4.18], "La24": [6.96, 4.57, 6.23], "La37": [6.93, 11.16, 5.94], "La39": [4.54, 2.13, 8.2], "La41": [9.6, 2.02, 8.18], "O47": [8.32, 1.39, 10.1], "O48": [6.22, 3.85, 8.58], "O59": [10.67, 9.34, 8.68], "O65": [5.95, 1.34, 3.32], "O66": [5.14, 2.8, 5.75], "O69": [5.53, 5.82, 10.59], "O70": [3.59, 4.43, 8.77], "O76": [6.39, 2.16, 6.18], "O84": [5.57, 6.51, 7.8], "O105": [8.28, 10.96, 7.85]}}, {"charge": "+1", "unpaired_electrons": 1, "carriers": "bound", "correction_included_in_hse06_ev": 0.11, "atoms_with_most_spin": [{"atom": "O54", "spin": 0.73, "bonds": "Al at 1.86, La at 2.58, La at 2.62 Å"}, {"atom": "O87", "spin": 0.26, "bonds": "Al at 1.92, La at 2.37, La at 2.54, La at 2.72 Å"}], "other_minima": [{"uncorrected_energy_over_this_in_hse06_ev": 0.42, "unpaired_electrons": 1}], "unpaired_electrons_tried_in_either_method": [1], "starts": {"HSE06": 6, "r²SCAN": 9}, "largest_force_ev_per_angstrom": 0.034, "relaxed_positions_of_atoms_that_moved_over_0.15_angstrom": {"Al9": [9.41, 4.21, 0.67], "La33": [9.79, 5.96, 8.44], "O54": [9.19, 4.41, 10.48]}}, {"charge": "0", "unpaired_electrons": 0, "lowest_of_the_charges_tried_at_fermi_levels": "above 1.18 eV", "unpaired_electrons_tried_in_either_method": [0], "starts": {"HSE06": 2, "r²SCAN": 3}, "largest_force_ev_per_angstrom": 0.035}]}